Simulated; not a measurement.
{"formula": "C7H7CaNO6", "space_group": "C2/c", "property": "lattice thermal conductivity", "of": {"temperature_K": 300}, "method": {"name": "the phonons' Boltzmann equation with three-phonon, four-phonon and isotope scattering, and wave-like tunnelling between branches, on forces from r²SCAN+rVV10", "program": "The DFT code, phono3py 4.13 and FourPhonon 1.3, with our own scripts for the force constants", "known_error": "In our tests near 300 K, some in PBEsol, crystals that were too anharmonic for this method or had imaginary modes came out at 0.3 to 4 times the measured value."}, "notes": ["An element's sites are numbered in the order in which the structure lists them.", "Wavevectors q are in the reciprocal axes of the conventional cell.", "The remaining notes are on the crystal's structure and ground state.", "The gap in r²SCAN+rVV10 is typically 20 to 30% too narrow, by our tests."], "caution": "Some of these results are doubtful; see the notes after them.", "values": {"conductivity_W_per_m_K": null}, "structure": {"cell": {"a": 10.224, "b": 12.604, "c": 7.235, "beta": 107.01}, "sites": [["Ca", "4e", 0, 0.1556, 0.25], ["C", "4e", 0, 0.5749, 0.25], ["C", "8f", 0.1075, 0.4084, 0.2322], ["C", "8f", 0.1146, 0.4813, 0.7382], ["C", "8f", 0.2446, 0.4286, 0.7324], ["O", "8f", 0.0657, 0.1745, 0.5824], ["O", "8f", 0.1553, 0.0128, 0.2698], ["O", "8f", 0.248, 0.1713, 0.2683], ["N", "4e", 0, 0.3537, 0.25], ["H", "4e", 0, 0.661, 0.25], ["H", "8f", 0.0951, 0.1115, 0.6629], ["H", "8f", 0.1281, 0.2321, 0.6432], ["H", "8f", 0.1913, 0.3622, 0.2118]], "relaxed_in": "r²SCAN+rVV10", "starting_structure": "a measured one from the Crystallography Open Database"}, "ground_state": {"method": "r²SCAN+rVV10", "program": "dft", "energy_above_hull_meV_per_atom": 149, "magnetic_order": "none"}, "notes_on_the_results": {"notes": ["The conductivity isn't settled, since the calculation gives its phonons a mean width of 19.7% of their frequencies, counting none as over 100%, which is too wide for the method, whose limit is 8%. That width may be the method's error, since the crystal has stiff bonds, with phonons up to 3502 cm⁻¹, and where such bonds swing, as in a molecular ion, this method can overstate four-phonon scattering. Without four-phonon scattering, whose calculated rates are unsure once they are so high, the mean width would be 3.8%. The fitted force constants give no imaginary phonon.", "Much of the heat would pass by tunnelling between modes, which this method overestimates in a crystal of weakly bound layers, chains or molecules. The solution itself came to 1.30 W/(m K), as a mean over directions. That and the figures below may be far off, and count as no values. In our tests, crystals that were too anharmonic mostly came out at 0.4 to 0.9 times their measured conductivities, but CuI at 4 times. The force constants were fitted to the forces in 70 randomly displaced supercells, with Born charges found by perturbation theory with r²SCAN.", "By direction, the solution came to 1.60 W/(m K) along a, 1.73 along b and 0.62 along c, and its principal values are 0.56, 1.60 and 1.73. The lowest lies 3° from the normal to a and b. The lowest isn't settled, since much of it is tunnelling between modes, which this method overestimates across weakly bound layers or chains.", "The heat capacity is 1.86 MJ/(m³ K). In displacements as large as classical thermal motion's, the cubic forces are 13% of the harmonic ones. The strongest bonds set that figure, which says little of a loosely held atom. Over all the modes, most of which carry little heat, the phonons' widths are on average 19.7% of their frequencies, and would be 3.8% without four-phonon scattering. Four-phonon collisions make 52% of the scattering of those that carry the heat.", "Half of the heat is carried by phonons below 40 cm⁻¹, and nine tenths below 171, in a spectrum that reaches 3502 and whose widest gap runs from 1677 to 3173. Half is carried by free paths of over 3.6 nm, in modes that hold 0.81% of the heat capacity. Half is carried by phonons that are faster than 2.1 km/s, and half by those that live longer than 1.4 ps. These medians follow whichever modes still carry the heat, so more scattering can raise them.", "By frequency, in steps of 50 cm⁻¹ from zero, the shares of the heat are 57, 26, 6, 3, 4 and 2%, with 3% above 300. By branch, counted from the lowest at each wavevector, the first 6 carry 23, 35, 6, 8, 2 and 2%, and the other 126 together 24%.", "These are the 8 modes with the largest shares of the heat on this mesh of 90 wavevectors, each with its number of equivalent wavevectors, its frequency, speed and lifetime, and their joint share: branch 2 at q = (1/3, 0, 0), ×2, 34 cm⁻¹, 3.2 km/s, 6.5 ps, 8.5%; branch 2 at q = (0, 1/3, 0), ×2, 23 cm⁻¹, 2.5 km/s, 10 ps, 6.1%; branch 2 at q = (0, 0, 1/5), ×2, 17 cm⁻¹, 1.6 km/s, 20 ps, 5.6%; branch 2 at q = (1/3, 0, −1/5), ×2, 36 cm⁻¹, 3.2 km/s, 4.0 ps, 5.1%; branch 2 at q = (0, 1/3, 1/5), ×4, 31 cm⁻¹, 2.4 km/s, 3.1 ps, 3.4%; branch 1 at q = (1/3, 0, 0), ×2, 22 cm⁻¹, 2.4 km/s, 4.2 ps, 3.1%; branch 4 at q = (0, 1/3, 1/5), ×4, 57 cm⁻¹, 4.0 km/s, 0.91 ps, 2.6%; branch 1 at q = (0, 1/3, 0), ×2, 13 cm⁻¹, 1.7 km/s, 9.5 ps, 2.6%. The modes nearest Γ also stand for the longer waves that the mesh misses, so their shares, and those of the lowest frequencies, depend on the mesh. The four-phonon rates are sampled at random, so the lifetime and share of a mode that is scattered mostly that way can be far off.", "It would be 53% higher without four-phonon scattering, the same with one isotope of each element, and the same by relaxation times, which treat every collision as resisting the flow. Tunnelling between modes gives 74% of it, or 0.96 W/(m K), which is left out of the shares of the heat above. Our own correction for the longest sound waves, which phono3py's mesh samples poorly, gives 5% of the conductivity. In grains of 100 nm, whose walls scatter every phonon, it is 1.27 W/(m K), or 98% as much. That includes 0.96 W/(m K) of tunnelling, which was calculated again with the walls' scattering added to the modes' widths. Of the heat in those grains, tunnelling aside, half is carried below 45 cm⁻¹ and nine tenths below 189, and the lowest three branches carry 60%. Tunnelling isn't calculated again for the mean values without four-phonon scattering and with one isotope of each element, but is held at 0.96 W/(m K).", "By the fitted force constants, the lowest optical mode at Γ is 31 cm⁻¹, with 34% of its kinetic energy on O (16% on O3 and 12% on O2), 33% on C (10% on C2) and 24% on Ca; and the lowest mode of the waves that double the cell, at q = (0, 0, 1/2), is 32 cm⁻¹, moving the atoms mostly along a, with 37% of its kinetic energy on C (11% on C2 and 10% on C3), 36% on O (15% on O3 and 14% on O2) and 18% on Ca. Under 40 cm⁻¹ the fit can be off by tens of cm⁻¹, and can hide a weak instability. A mode can be low because its atoms are heavy, so these shares needn't show which atom is held most loosely.", "At 300 K its phonons are strongly damped. Heat then also shifts their frequencies, which is left out, and can change the value by a third or more. The widths and the four-phonon share may be too high, and the conductivity too low, since the crystal has stiff bonds, with phonons up to 3502 cm⁻¹, and where such bonds swing, as in a molecular ion, this method can overstate four-phonon scattering. Hydrogen's zero-point motion is large, and its effect on the force constants is left out. In our test, r²SCAN gave LiH 1.5 times its measured conductivity, and NaH 3 times a pressed pellet's.", "In its harmonic spectrum, by frozen waves, a mode at Γ or on the zone's boundary is too soft, beside the calculation's noise, to be sure of its frequency or that it's real.", "The remaining notes are on the crystal's structure and ground state.", "Its volume ends 5% smaller than in the measured structure from which it began. The calculation leaves out thermal and zero-point expansion.", "The crystal's relaxation began in space group Cc with 44 atoms in the primitive cell, and ended within 0.03 Å of the higher symmetry of space group C2/c."]}, "run_times": {"this_property": ["Drawing of randomly displaced supercells: 8 s on 4 vCPUs (AMD EPYC).", "r²SCAN+rVV10 single point, 74 runs: from 7 s (132 atoms, 4 k-points) to 53 s (220 atoms, 2×2×2 k-mesh) on 16 vCPUs, summing to 24 min.", "r²SCAN DFPT permittivity and Born charges with their ground state (44 atoms, 24 k-points, further k-points of its own for the field's response): 28 s on 16 vCPUs (Intel Xeon).", "phono3py and FourPhonon, phonon Boltzmann transport with three-phonon scattering and randomly sampled four-phonon processes, after a fit of force constants to given forces (44 atoms, 90 three-phonon q-points): 18 min on 16 vCPUs (AMD EPYC).", "Together these used 11 vCPU-hours."]}}